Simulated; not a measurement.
{"material": "NiAl(110) on SiO₂(0001) (quartz structure)", "family": "metal films on ceramics with which they would react", "design": {"metal": "NiAl(110)", "substrate": "SiO2(0001)"}, "interface": "NiAl(110) on SiO₂(0001) (quartz structure)", "metal_structure": "caesium chloride", "model": "A clean film on a clean face, at 0 K. It is strained to a common cell with at least six of its atoms to a layer, and never to a smaller one or a multiple of that, even where the two lattices match, so it usually meets the face at many different sites. The work of adhesion is the work to part them, or twice the metal's surface energy if that is less. The contact angle follows from it by the Young–Dupré equation.", "method": "r²SCAN+rVV10 with PAW, in the DFT code. The learned potential PET-MAD searched for the face's reconstruction and the film's placing, and DFT relaxed the lowest that it found, with the ceramic's lower half held and the film's outer layers rigid. There is no dipole correction. Each material's crystal, the ceramic's surface energy and the metal's were calculated once beforehand, and aren't among this design's timed runs. The crystals are from the DFT code, and a surface energy whose method isn't given above is from the DFT code.", "check_against_measurements": {"summary": "This method failed its check. On 45 pairs that would react, changes in the work of adhesion were 1.3 J/m² from those of liquid drops, mostly read at second hand, where 0.45 was allowed and predicting none gives 0.94. Under half of the large changes had the right sign. The drops' works were divided by 0.78, for temperature. A real drop lies on the products of its reaction, while this film lies on the unreacted crystal. The angle was not scored, and the height and any barrier are unchecked.", "properties": {}}, "warnings": ["The film is perfectly ordered, and none of its elements is let gather at a face. Its contact angle is only formal."], "work_of_adhesion_J_per_m2": 0.28, "work_to_part_J_per_m2": 0.28, "work_to_part_before_sides_relax_J_per_m2": 0.28, "work_to_part_by_PET_MAD_J_per_m2": 0.06, "given_back_as_sides_relax_J_per_m2": {"film": 0.0, "ceramic": 0.0}, "contact_angle_degrees": 150, "metal_surface_energy_J_per_m2": 2.0, "ceramic_surface_energy_mean_of_both_faces_J_per_m2": 0.79, "first_layer_above_highest_ceramic_atom_angstrom": 3.33, "first_layer_to_nearest_ceramic_atom": {"Al–O": {"least_angstrom": 3.26, "mean_angstrom": 3.51, "film_atoms": 7, "film_atoms_near_the_least": 4, "near_means_within_angstrom": 0.35}, "Al–Si": {"least_angstrom": 4.14, "mean_angstrom": 4.37, "film_atoms": 7, "film_atoms_near_the_least": 6, "near_means_within_angstrom": 0.35}, "Ni–O": {"least_angstrom": 3.56, "mean_angstrom": 3.67, "film_atoms": 7, "film_atoms_near_the_least": 7, "near_means_within_angstrom": 0.35}, "Ni–Si": {"least_angstrom": 4.11, "mean_angstrom": 4.18, "film_atoms": 7, "film_atoms_near_the_least": 7, "near_means_within_angstrom": 0.35}}, "in_the_top_angstrom_of_a_cell_of_the_bare_face": "3 O and 2 Si", "area_angstrom2": 82.3, "film_principal_strains": [0.0658, -0.0451], "angle_as_laid_between_film_shortest_in_plane_bond_and_face_shortest_repeat_degrees": 0.0, "k_mesh": [5, 2, 1], "electron_barrier_with_HSE06_edges_eV": 2.72, "ceramic_HSE06_gap_on_its_mesh_eV": 7.91, "barrier_range_over_the_middle_atoms_eV": 0.1, "barrier_definition": "The bulk's HSE06 conduction edge, lined up on the electrostatic potential at the slab's middle atoms, less the slab's r²SCAN+rVV10 Fermi level. The range is the span of those atoms' line-ups. That span is between single sites of a thin, relaxed slab, and isn't the mean's error. In 173 test designs the innermost atoms alone moved the mean by at most about 0.25 eV.", "crystals": ["NiAl is indexed in Pm-3m, with a = 2.857 Å, as DFT relaxed it. It started from the Crystallography Open Database's entry 9008802, which PET-MAD relaxed first."], "structure_relaxed_by_PET_MAD": {"cell_angstrom": [[-2.436, 4.22, 0.0], [-14.618, -8.44, 0.0], [0.0, 0.0, 33.98]], "elements": ["O", "O", "O", "O", "Si", "Si", "Si", "Si", "O", "O", "O", "O", "O", "O", "O", "O", "Si", "Si", "Si", "Si", "O", "O", "O", "O", "O", "O", "O", "O", "Si", "Si", "Si", "Si", "O", "O", "O", "O", "O", "O", "O", "O", "Si", "Si", "Si", "Si", "O", "O", "O", "O", "O", "O", "O", "O", "Si", "Si", "Si", "Si", "O", "O", "O", "O", "O", "O", "O", "O", "Si", "Si", "Si", "Si", "O", "O", "O", "O", "O", "O", "O", "O", "Si", "Si", "Si", "Si", "O", "O", "O", "O", "O", "O", "O", "O", "Si", "Si", "Si", "Si", "O", "O", "O", "O", "O", "O", "O", "O", "Si", "Si", "Si", "Si", "O", "O", "O", "O", "Al", "Al", "Al", "Al", "Al", "Al", "Al", "Ni", "Ni", "Ni", "Ni", "Ni", "Ni", "Ni", "Al", "Al", "Al", "Al", "Al", "Al", "Al", "Ni", "Ni", "Ni", "Ni", "Ni", "Ni", "Ni", "Al", "Al", "Al", "Al", "Al", "Al", "Al", "Ni", "Ni", "Ni", "Ni", "Ni", "Ni", "Ni", "Al", "Al", "Al", "Al", "Al", "Al", "Al", "Ni", "Ni", "Ni", "Ni", "Ni", "Ni", "Ni"], "positions_angstrom": [[-10.335, -1.933, 5.584], [-12.771, -6.153, 5.584], [-3.026, 2.287, 5.584], [-5.462, -1.933, 5.584], [-8.488, -4.767, 6.124], [-13.361, -4.767, 6.124], [-1.179, -0.547, 6.124], [-6.052, -0.547, 6.124], [-12.398, -3.543, 5.731], [-14.834, -7.763, 5.731], [-5.089, 0.677, 5.731], [-7.525, -3.543, 5.731], [-9.951, -4.5, 5.5], [-14.824, -4.5, 5.5], [-2.642, -0.28, 5.5], [-7.515, -0.28, 5.5], [-10.864, -3.343, 6.151], [-13.3, -7.563, 6.151], [-3.554, 0.877, 6.151], [-5.991, -3.343, 6.151], [-8.633, -4.883, 7.738], [-13.506, -4.883, 7.738], [-1.324, -0.663, 7.738], [-6.196, -0.663, 7.738], [-10.732, -3.395, 7.778], [-15.604, -3.395, 7.778], [-3.422, 0.825, 7.778], [-8.295, 0.825, 7.778], [-9.812, -4.351, 8.711], [-14.685, -4.351, 8.711], [-2.503, -0.132, 8.711], [-7.375, -0.132, 8.711], [-10.775, -5.514, 9.27], [-15.648, -5.514, 9.27], [-3.466, -1.294, 9.27], [-8.338, -1.294, 9.27], [-9.106, -3.663, 9.984], [-13.979, -3.663, 9.984], [-1.797, 0.557, 9.984], [-6.67, 0.557, 9.984], [-8.447, -2.298, 10.525], [-13.32, -2.298, 10.525], [-1.138, 1.922, 10.525], [-6.011, 1.922, 10.525], [-11.841, -2.517, 11.128], [-14.277, -6.737, 11.128], [-4.532, 1.703, 11.128], [-6.968, -2.517, 11.128], [-9.397, -1.733, 11.708], [-11.833, -5.953, 11.708], [-2.087, 2.487, 11.708], [-4.524, -1.733, 11.708], [-10.876, -1.959, 12.306], [-13.313, -6.179, 12.306], [-3.567, 2.261, 12.306], [-6.004, -1.959, 12.306], [-8.933, -4.78, 12.95], [-13.81, -4.777, 12.939], [-1.638, -0.562, 12.939], [-6.505, -0.564, 12.952], [-10.86, -3.076, 13.489], [-13.299, -7.29, 13.492], [-3.555, 1.151, 13.493], [-5.99, -3.076, 13.489], [-9.92, -4.228, 14.102], [-14.796, -4.229, 14.093], [-2.618, -0.01, 14.095], [-7.489, -0.008, 14.104], [-10.762, -5.48, 14.679], [-15.648, -5.478, 14.659], [-3.476, -1.247, 14.679], [-8.337, -1.249, 14.696], [-9.137, -3.616, 15.382], [-14.004, -3.628, 15.372], [-1.815, 0.59, 15.366], [-6.697, 0.604, 15.379], [-8.605, -2.211, 15.945], [-13.464, -2.224, 15.928], [-1.285, 2.001, 15.911], [-6.171, 2.013, 15.932], [-12.195, -2.563, 16.894], [-14.625, -6.762, 16.868], [-4.897, 1.687, 16.896], [-7.339, -2.546, 16.918], [-9.644, -1.461, 16.948], [-12.067, -5.69, 16.925], [-2.332, 2.749, 16.906], [-4.778, -1.46, 16.934], [-12.082, -2.641, 18.507], [-14.508, -6.852, 18.481], [-4.77, 1.615, 18.508], [-7.217, -2.613, 18.531], [-13.537, -2.417, 19.188], [-1.345, 1.809, 19.157], [-6.215, 1.855, 19.201], [-8.662, -2.373, 19.225], [-11.485, -4.064, 18.951], [-16.348, -4.057, 18.919], [-4.194, 0.186, 18.955], [-9.077, 0.178, 18.978], [-12.058, -5.506, 18.527], [-2.306, 2.94, 18.506], [-4.758, -1.259, 18.535], [-9.638, -1.266, 18.55], [-13.557, -5.689, 19.066], [-3.797, 2.768, 19.073], [-6.248, -1.456, 19.096], [-11.136, -1.471, 19.087], [-13.824, -2.874, 22.302], [-12.429, -0.465, 22.336], [-17.644, -1.066, 22.335], [-20.432, -5.897, 22.319], [-19.042, -3.48, 22.324], [-21.829, -8.306, 22.331], [-25.66, -6.499, 22.29], [-15.042, -0.763, 22.481], [-11.212, -2.578, 22.476], [-16.424, -3.18, 22.478], [-21.644, -3.79, 22.47], [-17.832, -5.592, 22.467], [-23.053, -6.198, 22.466], [-24.433, -8.608, 22.475], [-15.735, -1.977, 24.422], [-14.342, 0.436, 24.423], [-17.129, -4.39, 24.418], [-22.35, -4.992, 24.416], [-18.519, -6.801, 24.418], [-23.738, -7.402, 24.419], [-25.133, -9.812, 24.42], [-13.127, -1.677, 24.446], [-26.349, -7.7, 24.444], [-14.514, -4.085, 24.45], [-19.738, -4.692, 24.451], [-18.345, -2.279, 24.448], [-21.129, -7.102, 24.446], [-24.962, -5.297, 24.446], [-13.82, -2.882, 26.46], [-12.428, -0.471, 26.46], [-17.648, -1.074, 26.46], [-20.433, -5.897, 26.46], [-19.041, -3.485, 26.46], [-21.825, -8.308, 26.46], [-25.654, -6.5, 26.46], [-15.038, -0.772, 26.46], [-11.209, -2.581, 26.46], [-16.43, -3.184, 26.46], [-21.651, -3.787, 26.46], [-17.822, -5.595, 26.46], [-23.043, -6.198, 26.46], [-24.436, -8.609, 26.46], [-15.734, -1.978, 28.48], [-14.342, 0.433, 28.48], [-17.126, -4.39, 28.48], [-22.347, -4.992, 28.48], [-18.519, -6.801, 28.48], [-23.739, -7.404, 28.48], [-25.132, -9.815, 28.48], [-13.124, -1.677, 28.48], [-26.35, -7.705, 28.48], [-14.516, -4.088, 28.48], [-19.737, -4.691, 28.48], [-18.344, -2.28, 28.48], [-21.129, -7.102, 28.48], [-24.958, -5.294, 28.48]]}, "structure_relaxed_by_DFT": {"cell_angstrom": [[-2.436, 4.22, 0.0], [-14.618, -8.44, 0.0], [0.0, 0.0, 33.98]], "elements": ["O", "O", "O", "O", "Si", "Si", "Si", "Si", "O", "O", "O", "O", "O", "O", "O", "O", "Si", "Si", "Si", "Si", "O", "O", "O", "O", "O", "O", "O", "O", "Si", "Si", "Si", "Si", "O", "O", "O", "O", "O", "O", "O", "O", "Si", "Si", "Si", "Si", "O", "O", "O", "O", "O", "O", "O", "O", "Si", "Si", "Si", "Si", "O", "O", "O", "O", "O", "O", "O", "O", "Si", "Si", "Si", "Si", "O", "O", "O", "O", "O", "O", "O", "O", "Si", "Si", "Si", "Si", "O", "O", "O", "O", "O", "O", "O", "O", "Si", "Si", "Si", "Si", "O", "O", "O", "O", "O", "O", "O", "O", "Si", "Si", "Si", "Si", "O", "O", "O", "O", "Al", "Al", "Al", "Al", "Al", "Al", "Al", "Ni", "Ni", "Ni", "Ni", "Ni", "Ni", "Ni", "Al", "Al", "Al", "Al", "Al", "Al", "Al", "Ni", "Ni", "Ni", "Ni", "Ni", "Ni", "Ni", "Al", "Al", "Al", "Al", "Al", "Al", "Al", "Ni", "Ni", "Ni", "Ni", "Ni", "Ni", "Ni", "Al", "Al", "Al", "Al", "Al", "Al", "Al", "Ni", "Ni", "Ni", "Ni", "Ni", "Ni", "Ni"], "positions_angstrom": [[-10.335, -1.933, 5.584], [-12.771, -6.153, 5.584], [-3.026, 2.287, 5.584], [-5.462, -1.933, 5.584], [-8.488, -4.767, 6.124], [-13.361, -4.767, 6.124], [-1.179, -0.547, 6.124], [-6.052, -0.547, 6.124], [-12.398, -3.543, 5.731], [-14.834, -7.763, 5.731], [-5.089, 0.677, 5.731], [-7.525, -3.543, 5.731], [-9.951, -4.5, 5.5], [-14.824, -4.5, 5.5], [-2.642, -0.28, 5.5], [-7.515, -0.28, 5.5], [-10.864, -3.343, 6.151], [-13.3, -7.563, 6.151], [-3.554, 0.877, 6.151], [-5.991, -3.343, 6.151], [-8.633, -4.883, 7.738], [-13.506, -4.883, 7.738], [-1.324, -0.663, 7.738], [-6.196, -0.663, 7.738], [-10.732, -3.395, 7.778], [-15.604, -3.395, 7.778], [-3.422, 0.825, 7.778], [-8.295, 0.825, 7.778], [-9.812, -4.351, 8.711], [-14.685, -4.351, 8.711], [-2.503, -0.132, 8.711], [-7.375, -0.132, 8.711], [-10.775, -5.514, 9.27], [-15.648, -5.514, 9.27], [-3.466, -1.294, 9.27], [-8.338, -1.294, 9.27], [-9.106, -3.663, 9.984], [-13.979, -3.663, 9.984], [-1.797, 0.557, 9.984], [-6.67, 0.557, 9.984], [-8.447, -2.298, 10.525], [-13.32, -2.298, 10.525], [-1.138, 1.922, 10.525], [-6.011, 1.922, 10.525], [-11.841, -2.517, 11.128], [-14.277, -6.737, 11.128], [-4.532, 1.703, 11.128], [-6.968, -2.517, 11.128], [-9.397, -1.733, 11.708], [-11.833, -5.953, 11.708], [-2.087, 2.487, 11.708], [-4.524, -1.733, 11.708], [-10.876, -1.959, 12.306], [-13.313, -6.179, 12.306], [-3.567, 2.261, 12.306], [-6.004, -1.959, 12.306], [-8.932, -4.771, 12.926], [-13.807, -4.771, 12.923], [-1.627, -0.553, 12.926], [-6.498, -0.553, 12.929], [-10.87, -3.083, 13.474], [-13.308, -7.302, 13.475], [-3.563, 1.138, 13.474], [-5.998, -3.084, 13.473], [-9.931, -4.241, 14.086], [-14.806, -4.241, 14.083], [-2.625, -0.022, 14.085], [-7.497, -0.021, 14.088], [-10.778, -5.507, 14.612], [-15.655, -5.506, 14.607], [-3.476, -1.283, 14.615], [-8.344, -1.284, 14.62], [-9.146, -3.636, 15.359], [-14.017, -3.639, 15.354], [-1.837, 0.582, 15.355], [-6.712, 0.586, 15.359], [-8.603, -2.221, 15.902], [-13.472, -2.224, 15.894], [-1.293, 1.999, 15.892], [-6.169, 2.002, 15.9], [-12.185, -2.545, 16.827], [-14.621, -6.758, 16.821], [-4.88, 1.684, 16.831], [-7.317, -2.542, 16.837], [-9.642, -1.448, 16.873], [-12.075, -5.67, 16.863], [-2.332, 2.774, 16.86], [-4.772, -1.444, 16.87], [-12.072, -2.622, 18.451], [-14.506, -6.835, 18.445], [-4.762, 1.613, 18.455], [-7.201, -2.614, 18.462], [-13.537, -2.412, 19.099], [-1.351, 1.816, 19.094], [-6.222, 1.828, 19.109], [-8.663, -2.4, 19.114], [-11.468, -4.046, 18.872], [-16.339, -4.04, 18.866], [-4.167, 0.186, 18.878], [-9.041, 0.179, 18.884], [-12.056, -5.488, 18.475], [-2.308, 2.958, 18.472], [-4.75, -1.257, 18.482], [-9.624, -1.263, 18.485], [-13.558, -5.658, 18.999], [-3.809, 2.786, 19.004], [-6.25, -1.439, 19.012], [-11.127, -1.444, 19.007], [-13.815, -2.885, 22.361], [-12.42, -0.472, 22.366], [-17.639, -1.076, 22.374], [-20.426, -5.902, 22.375], [-19.036, -3.489, 22.361], [-21.821, -8.311, 22.362], [-25.649, -6.504, 22.367], [-15.03, -0.773, 22.524], [-11.204, -2.584, 22.524], [-16.424, -3.189, 22.523], [-21.642, -3.792, 22.52], [-17.818, -5.598, 22.521], [-23.039, -6.201, 22.52], [-24.426, -8.611, 22.523], [-15.728, -1.981, 24.457], [-14.335, 0.43, 24.459], [-17.12, -4.394, 24.458], [-22.341, -4.996, 24.457], [-18.512, -6.805, 24.457], [-23.733, -7.406, 24.458], [-25.126, -9.817, 24.458], [-13.116, -1.68, 24.471], [-26.343, -7.708, 24.473], [-14.508, -4.09, 24.474], [-19.729, -4.694, 24.474], [-18.338, -2.284, 24.472], [-21.124, -7.107, 24.473], [-24.95, -5.297, 24.472], [-13.818, -2.883, 26.488], [-12.426, -0.471, 26.488], [-17.647, -1.074, 26.488], [-20.431, -5.897, 26.488], [-19.039, -3.486, 26.488], [-21.824, -8.308, 26.488], [-25.652, -6.5, 26.488], [-15.037, -0.773, 26.488], [-11.208, -2.581, 26.488], [-16.429, -3.184, 26.488], [-21.65, -3.787, 26.488], [-17.821, -5.596, 26.488], [-23.042, -6.198, 26.488], [-24.434, -8.61, 26.488], [-15.733, -1.978, 28.508], [-14.34, 0.433, 28.508], [-17.125, -4.39, 28.508], [-22.346, -4.993, 28.508], [-18.517, -6.801, 28.508], [-23.738, -7.404, 28.508], [-25.13, -9.815, 28.508], [-13.122, -1.677, 28.508], [-26.348, -7.706, 28.508], [-14.514, -4.088, 28.508], [-19.735, -4.691, 28.508], [-18.343, -2.28, 28.508], [-21.128, -7.103, 28.508], [-24.956, -5.294, 28.508]]}, "notes_on_the_results": {"warnings": ["By PET-MAD's energies of known phases, these two would react, by 0.23 eV an atom. This is their contact before any new phase has grown."]}, "run_times": ["search of a film's placings with PET-MAD (164 atoms): 69 s on 16 vCPUs (Intel Xeon).", "r²SCAN+rVV10 relaxation of a slab, 5 runs (56 to 164 atoms): 76 to 499 s each on 16 vCPUs (AMD EPYC).", "r²SCAN+rVV10 relaxation of a joined cell (164 atoms): 524 s on 16 vCPUs (Intel Xeon).", "r²SCAN+rVV10 relaxation of a bare slab, 2 runs (108 atoms): 78 to 91 s each on 16 vCPUs (AMD EPYC, Intel Xeon).", "r²SCAN+rVV10 relaxation of a bare film in the DFT code, 2 runs (56 atoms): 83 to 94 s each on 16 vCPUs (AMD EPYC).", "r²SCAN+rVV10 single point of a crystal (9 atoms): 11 s on 16 vCPUs (Intel Xeon).", "HSE06 single point of a crystal (9 atoms): 10 s on 16 vCPUs (AMD EPYC).", "r²SCAN+rVV10 single point of a joined cell (164 atoms): 360 s on 16 vCPUs (Intel Xeon)."]}